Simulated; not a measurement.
{"formula": "Zr2Fe2Rh2GaAl", "space_group": "P-4m2", "property": "orbital make-up of the electronic states", "method": {"name": "r²SCAN, with Löwdin's projections of the states", "program": "our DFT code", "known_error": "In our tests on 61 crystals, our DFT code and VASP agreed within 0.05 eV on a centre and 1 point on a share nine times in ten, but another choice of orbitals often changes a share by 10 to 60% of itself, and typically moves a centre by 0.1 eV, or by 0.3 for an early metal's d and 0.7 for a metal's p."}, "notes": ["Our DFT code projects the states on free atoms' orbitals, made orthogonal by Löwdin's method, and our own script averages over energy, so counts and shares are approximate.", "A shell's centre is the mean energy of the middle 80% of its filled states, over all its element's atoms, and its marks are the means around their 10% and 90% points. Its count includes its share of the bonds, so a formally empty shell has one too.", "Energies are from the Fermi level, and states are counted down to −12 eV, or −17 for Zr 4d, Ga 4s, Ga 4p and Al 3p. A shell may have gaps between its marks, so its centre is a mean and needn't be a level. Weight in a distant band can pull a mark far out, and the centre too.", "Densities of states are of both spins, and are converged to about 5%, except beside narrow peaks and in dips. Those at the Fermi level are averaged over about 0.1 eV, so beside a steep edge they take in its tail.", "The rest of the states lies in shells that aren't named, such as most elements' outer s, or in no orbital, as between the atoms. Most metals' empty p shells aren't projected on, so their neighbours' counts and shares take in part of that weight.", "The remaining notes are on the crystal's structure and ground state.", "r²SCAN puts the magnetic metals Cr, Fe and Co too low in energy beside many of their compounds, so one that has been made can seem unstable, most of all where that element is among its competing phases.", "r²SCAN can give a metal moments that are too large, or that the real one lacks, and can choose the wrong order."], "structure": {"cell": {"a": 4.443, "c": 6.184}, "sites": [["Zr", "1a", 0, 0, 0], ["Zr", "1c", 0.5, 0.5, 0.5], ["Fe", "2g", 0, 0.5, 0.2523], ["Rh", "2g", 0, 0.5, 0.742], ["Ga", "1b", 0.5, 0.5, 0], ["Al", "1d", 0, 0, 0.5]], "relaxed_in": "r²SCAN", "starting_structure": "a calculated one from the Open Quantum Materials Database"}, "values": {"filled_shells": {"Zr 4d": {"electrons_per_atom": 3.1, "centre_eV": -2.65, "lower_mark_eV": -5.4, "upper_mark_eV": -0.7}, "Fe 3d": {"electrons_per_atom": 6.8, "centre_eV": -2.22, "lower_mark_eV": -3.9, "upper_mark_eV": -0.5}, "Rh 4d": {"electrons_per_atom": 8.3, "centre_eV": -3.02, "lower_mark_eV": -4.5, "upper_mark_eV": -1.5}, "Ga 4s": {"electrons_per_atom": 1.2, "centre_eV": -7.17, "lower_mark_eV": -8.4, "upper_mark_eV": -2.6}, "Ga 4p": {"electrons_per_atom": 2.6, "centre_eV": -3.08, "lower_mark_eV": -5.2, "upper_mark_eV": -0.7}, "Al 3p": {"electrons_per_atom": 2.4, "centre_eV": -3.16, "lower_mark_eV": -5.2, "upper_mark_eV": -0.7}}, "states_at_the_fermi_level_per_eV_per_atom": 0.38, "mean_states_per_eV_per_atom_in_ranges_from_the_fermi_level": {"−1.5 to 0 eV": 0.85, "−0.3 to 0 eV": 0.45, "0 to 0.3 eV": 0.38, "0 to 1.5 eV": 0.45}, "shares_at_the_fermi_level_percent": {"Fe 3d": 39, "Rh 4d": 19, "Zr 4d": 16, "Al 3p": 9, "Ga 4p": 6, "Ga 4s": 1, "the rest": 11}, "states_at_the_fermi_level_per_eV_per_atom_of_its_element": {"Zr 4d": 0.25, "Fe 3d": 0.58, "Rh 4d": 0.29, "Ga 4s": 0.017, "Ga 4p": 0.18, "Al 3p": 0.26}}, "ground_state": {"method": "r²SCAN", "program": "our DFT code", "energy_above_hull_meV_per_atom": 137, "magnetic_order": "antiferromagnetic"}, "notes_on_the_results": {"notes": ["Within 1.5 eV of the Fermi level the density of states, per eV and atom and averaged over about 0.1 eV, is highest (1.19) at −0.60 eV. Within 1.5 eV of the Fermi level it is lowest (0.33) at +0.10 eV."]}, "run_times": {"this_property": ["Our DFT code, r²SCAN single point with density of states (8 atoms, 384 k-points, 2,475-point k-mesh for the density of states, spin-polarised): 69 s on 16 vCPUs (AMD EPYC)."]}}